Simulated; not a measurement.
{"formula": "Nb2Rh2InBi", "space_group": "I-42d", "property": "band gap under pressure", "method": {"name": "r²SCAN, from cells of slightly less and more volume with the shape and atoms relaxed, at 0 K", "program": "dft", "known_error": "In our tests of r²SCAN on nine mostly stiff crystals without moments, the gap's dE/d ln V was on average 1.0 eV from the measured one and its dE/dP 7 meV per GPa, though a soft crystal's error per GPa can be many times that."}, "notes": ["The slopes leave out spin–orbit coupling, which can change them.", "The remaining notes are on the crystal's structure and ground state.", "Without spin–orbit coupling, the gap in r²SCAN of a compound of Pb, Bi or Po can be far wider than the real one, as it is in PbTe and Bi₂Te₃."], "caution": "Some of these results are doubtful; see the notes after them.", "structure": {"cell": {"a": 6.219, "c": 12.471}, "sites": [["Nb", "8c", 0, 0, 0.2448], ["Rh", "8d", 0.2491, 0.25, 0.125], ["In", "4a", 0, 0, 0], ["Bi", "4b", 0, 0, 0.5]], "relaxed_in": "r²SCAN", "starting_structure": "a calculated one from the Open Quantum Materials Database"}, "values": {"gap_slope_with_pressure_meV_per_GPa": 0.9, "gap_slope_with_log_volume_eV": -0.14, "least_direct_gap_slope_with_log_volume_eV": -0.14, "hydrostatic_bulk_modulus_GPa": 157}, "ground_state": {"method": "r²SCAN", "program": "dft", "energy_above_hull_meV_per_atom": 13, "band_gap_eV": 0.59, "band_gap_with_spin_orbit_eV": 0.52, "magnetic_order": "none"}, "notes_on_the_results": {"notes": ["With 2% less and more volume (steps of 0.02 in ln V), and the shape and atoms relaxed, the pressure changes by +3.29 and −2.99 GPa, which is a bulk modulus of 157 GPa. Each 1% of volume changes a by 0.33% and c by 0.35%.", "The r²SCAN gap changes by +2 meV when squeezed and by −3 meV when stretched, so dE/d ln V is −0.14 eV and dE/dP is 0.9 meV per GPa.", "The gap stays direct, so the least direct gap has nearly the same slope.", "A slope of under 1 eV in the volume is within the method's error, so even its sign is unsure."]}, "run_times": {"this_property": ["r²SCAN relaxation in a fixed cell, 5 runs (12 atoms, 147 k-points): from 8 s (1 step) to 14 s (4 steps) on 16 vCPUs (AMD EPYC), summing to 54 s.", "r²SCAN single point with band energies, 3 runs (12 atoms, 5×5×5 k-mesh, bands at 31 k-points): 23 to 25 s each on 4 vCPUs (AMD EPYC), summing to 71 s.", "Together these used 19 vCPU-minutes."]}}